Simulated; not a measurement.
{"formula": "BaV6O11", "space_group": "Cmcm", "property": "shifts of the vibrations at Γ with pressure", "method": {"name": "harmonic modes at Γ, from force constants by displacements in r²SCAN+U, in cells with 1% less and more volume, with the shape and atoms relaxed, in the same magnetic order", "program": "The DFT code, with our own scripts for the modes and their slopes", "known_error": "We haven't tested a magnet's slopes against measurement, but in 14 insulators without moments, half of 62 measured slopes, all under 10 cm⁻¹ per GPa, were met within 0.4."}, "notes": ["A Grüneisen parameter is −d ln ν/d ln V, and a slope is that times the frequency over the bulk modulus, both at zero pressure and 0 K.", "In our tests, two codes' Grüneisen parameters differed by up to 0.15 for lines above 170 cm⁻¹, and mostly by up to 0.4 for those from 90 to 150, and none under 90 was compared. For a line near 90 cm⁻¹ that pressure softens fast, they were −5.9 and −4.4.", "Polar modes are taken at their transverse frequencies.", "The remaining notes are on the crystal's structure and ground state.", "In our tests on oxides, the gap in r²SCAN with a U missed measured ones by 0.5 eV on average, and was about as often too wide as too narrow.", "r²SCAN+U can choose the wrong magnetic order, or give one to a crystal that really has none.", "With a U, an order of the d orbitals can distort a crystal far more than it really does."], "values": {"highest_mode_slope_cm-1_per_GPa": 3.7, "highest_mode_gruneisen_parameter": 0.96, "least_gruneisen_parameter_of_modes_from_50_cm-1": 0.37, "modes": [{"frequency_cm-1": 88, "symmetry": "Au", "allowed_in": "neither Raman nor infrared", "gruneisen_parameter": 0.8, "slope_cm-1_per_GPa": 0.4, "kinetic_energy_and_motion": "V 69%, O 31%"}, {"frequency_cm-1": 92, "symmetry": "Ag", "allowed_in": "Raman", "gruneisen_parameter": 1.6, "slope_cm-1_per_GPa": 0.8, "kinetic_energy_and_motion": "Ba 84%"}, {"frequency_cm-1": 92, "symmetry": "B1g", "allowed_in": "Raman", "gruneisen_parameter": 1.4, "slope_cm-1_per_GPa": 0.7, "kinetic_energy_and_motion": "Ba 81%"}, {"frequency_cm-1": 96, "symmetry": "B1u", "allowed_in": "infrared", "gruneisen_parameter": 1.3, "slope_cm-1_per_GPa": 0.7, "kinetic_energy_and_motion": "V 65%, O 34%"}, {"frequency_cm-1": 107, "symmetry": "B1u", "allowed_in": "infrared", "gruneisen_parameter": 5.0, "slope_cm-1_per_GPa": 2.9, "kinetic_energy_and_motion": "Ba 58%, V 39%"}, {"frequency_cm-1": 111, "symmetry": "B3g", "allowed_in": "Raman", "gruneisen_parameter": 4.0, "slope_cm-1_per_GPa": 2.4, "kinetic_energy_and_motion": "Ba 87%"}, {"frequency_cm-1": 119, "symmetry": "B3u", "allowed_in": "infrared", "gruneisen_parameter": 1.6, "slope_cm-1_per_GPa": 1.0, "kinetic_energy_and_motion": "Ba 67%, V 26%"}, {"frequency_cm-1": 120, "symmetry": "B2u", "allowed_in": "infrared", "gruneisen_parameter": 1.9, "slope_cm-1_per_GPa": 1.2, "kinetic_energy_and_motion": "Ba 74%, V 18%"}, {"frequency_cm-1": 149, "symmetry": "Au", "allowed_in": "neither Raman nor infrared", "gruneisen_parameter": 2.3, "slope_cm-1_per_GPa": 1.9, "kinetic_energy_and_motion": "V 96%"}, {"frequency_cm-1": 151, "symmetry": "B3u", "allowed_in": "infrared", "gruneisen_parameter": 2.6, "slope_cm-1_per_GPa": 2.1, "kinetic_energy_and_motion": "V 91%"}, {"frequency_cm-1": 152, "symmetry": "B3g", "allowed_in": "Raman", "gruneisen_parameter": 5.2, "slope_cm-1_per_GPa": 4.2, "kinetic_energy_and_motion": "V 80%"}, {"frequency_cm-1": 163, "symmetry": "B1u", "allowed_in": "infrared", "gruneisen_parameter": 4.5, "slope_cm-1_per_GPa": 3.9, "kinetic_energy_and_motion": "V 73%, Ba 17%"}, {"frequency_cm-1": 168, "symmetry": "B3u", "allowed_in": "infrared", "gruneisen_parameter": 3.7, "slope_cm-1_per_GPa": 3.3, "kinetic_energy_and_motion": "V 91%"}, {"frequency_cm-1": 172, "symmetry": "Au", "allowed_in": "neither Raman nor infrared", "gruneisen_parameter": 3.65, "slope_cm-1_per_GPa": 3.4, "kinetic_energy_and_motion": "V 95%"}, {"frequency_cm-1": 174, "symmetry": "B3u", "allowed_in": "infrared", "gruneisen_parameter": 0.61, "slope_cm-1_per_GPa": 0.6, "kinetic_energy_and_motion": "V 75%, O 20%"}, {"frequency_cm-1": 176, "symmetry": "B2u", "allowed_in": "infrared", "gruneisen_parameter": 2.46, "slope_cm-1_per_GPa": 2.3, "kinetic_energy_and_motion": "V 62%, O 38%"}, {"frequency_cm-1": 185, "symmetry": "Au", "allowed_in": "neither Raman nor infrared", "gruneisen_parameter": 0.97, "slope_cm-1_per_GPa": 1.0, "kinetic_energy_and_motion": "V 91%"}, {"frequency_cm-1": 186, "symmetry": "Ag", "allowed_in": "Raman", "gruneisen_parameter": 1.6, "slope_cm-1_per_GPa": 1.6, "kinetic_energy_and_motion": "V 54%, O 30%, Ba 16%"}, {"frequency_cm-1": 188, "symmetry": "B1g", "allowed_in": "Raman", "gruneisen_parameter": 1.52, "slope_cm-1_per_GPa": 1.5, "kinetic_energy_and_motion": "V 48%, O 34%, Ba 18%"}, {"frequency_cm-1": 190, "symmetry": "B2u", "allowed_in": "infrared", "gruneisen_parameter": 1.45, "slope_cm-1_per_GPa": 1.5, "kinetic_energy_and_motion": "V 79%, O 20%"}, {"frequency_cm-1": 212, "symmetry": "B1u", "allowed_in": "infrared", "gruneisen_parameter": 0.81, "slope_cm-1_per_GPa": 0.9, "kinetic_energy_and_motion": "V 90%"}, {"frequency_cm-1": 214, "symmetry": "B1g", "allowed_in": "Raman", "gruneisen_parameter": 1.57, "slope_cm-1_per_GPa": 1.8, "kinetic_energy_and_motion": "O 99%"}, {"frequency_cm-1": 217, "symmetry": "B1u", "allowed_in": "infrared", "gruneisen_parameter": 1.07, "slope_cm-1_per_GPa": 1.2, "kinetic_energy_and_motion": "V 86%"}, {"frequency_cm-1": 219, "symmetry": "B3g", "allowed_in": "Raman", "gruneisen_parameter": 0.86, "slope_cm-1_per_GPa": 1.0, "kinetic_energy_and_motion": "V 83%, O 17%"}, {"frequency_cm-1": 219, "symmetry": "B2u", "allowed_in": "infrared", "gruneisen_parameter": 0.64, "slope_cm-1_per_GPa": 0.8, "kinetic_energy_and_motion": "V 88%"}, {"frequency_cm-1": 221, "symmetry": "B3u", "allowed_in": "infrared", "gruneisen_parameter": 0.82, "slope_cm-1_per_GPa": 1.0, "kinetic_energy_and_motion": "O 89%"}, {"frequency_cm-1": 231, "symmetry": "B3g", "allowed_in": "Raman", "gruneisen_parameter": 0.58, "slope_cm-1_per_GPa": 0.7, "kinetic_energy_and_motion": "V 65%, O 35%"}, {"frequency_cm-1": 231, "symmetry": "B2g", "allowed_in": "Raman", "gruneisen_parameter": 0.54, "slope_cm-1_per_GPa": 0.7, "kinetic_energy_and_motion": "V 67%, O 33%"}, {"frequency_cm-1": 254, "symmetry": "B1u", "allowed_in": "infrared", "gruneisen_parameter": 1.48, "slope_cm-1_per_GPa": 2.0, "kinetic_energy_and_motion": "V 70%, O 29%"}, {"frequency_cm-1": 258, "symmetry": "B3u", "allowed_in": "infrared", "gruneisen_parameter": 1.84, "slope_cm-1_per_GPa": 2.5, "kinetic_energy_and_motion": "O 75%, V 25%"}, {"frequency_cm-1": 259, "symmetry": "Au", "allowed_in": "neither Raman nor infrared", "gruneisen_parameter": 0.91, "slope_cm-1_per_GPa": 1.2, "kinetic_energy_and_motion": "O 76%, V 24%"}, {"frequency_cm-1": 273, "symmetry": "B1g", "allowed_in": "Raman", "gruneisen_parameter": 0.37, "slope_cm-1_per_GPa": 0.6, "kinetic_energy_and_motion": "O 94%"}, {"frequency_cm-1": 274, "symmetry": "Ag", "allowed_in": "Raman", "gruneisen_parameter": 0.56, "slope_cm-1_per_GPa": 0.8, "kinetic_energy_and_motion": "O 91%"}, {"frequency_cm-1": 276, "symmetry": "B2u", "allowed_in": "infrared", "gruneisen_parameter": 1.27, "slope_cm-1_per_GPa": 1.9, "kinetic_energy_and_motion": "V 52%, O 48%"}, {"frequency_cm-1": 279, "symmetry": "B3u", "allowed_in": "infrared", "gruneisen_parameter": 0.46, "slope_cm-1_per_GPa": 0.7, "kinetic_energy_and_motion": "V 57%, O 41%"}, {"frequency_cm-1": 294, "symmetry": "B2g", "allowed_in": "Raman", "gruneisen_parameter": 4.11, "slope_cm-1_per_GPa": 6.5, "kinetic_energy_and_motion": "O 100%; stretches V–O"}, {"frequency_cm-1": 302, "symmetry": "B1u", "allowed_in": "infrared", "gruneisen_parameter": 0.61, "slope_cm-1_per_GPa": 1.0, "kinetic_energy_and_motion": "O 55%, V 45%"}, {"frequency_cm-1": 309, "symmetry": "B1g", "allowed_in": "Raman", "gruneisen_parameter": 3.27, "slope_cm-1_per_GPa": 5.4, "kinetic_energy_and_motion": "O 97%"}, {"frequency_cm-1": 309, "symmetry": "B2u", "allowed_in": "infrared", "gruneisen_parameter": 0.58, "slope_cm-1_per_GPa": 1.0, "kinetic_energy_and_motion": "O 52%, V 47%"}, {"frequency_cm-1": 311, "symmetry": "B1u", "allowed_in": "infrared", "gruneisen_parameter": 1.26, "slope_cm-1_per_GPa": 2.1, "kinetic_energy_and_motion": "O 73%, V 27%"}, {"frequency_cm-1": 314, "symmetry": "B2g", "allowed_in": "Raman", "gruneisen_parameter": 0.98, "slope_cm-1_per_GPa": 1.6, "kinetic_energy_and_motion": "O 70%, V 30%"}, {"frequency_cm-1": 333, "symmetry": "B1g", "allowed_in": "Raman", "gruneisen_parameter": 0.94, "slope_cm-1_per_GPa": 1.7, "kinetic_energy_and_motion": "V 58%, O 42%"}, {"frequency_cm-1": 336, "symmetry": "B3g", "allowed_in": "Raman", "gruneisen_parameter": 1.44, "slope_cm-1_per_GPa": 2.6, "kinetic_energy_and_motion": "O 66%, V 34%"}, {"frequency_cm-1": 341, "symmetry": "Ag", "allowed_in": "Raman", "gruneisen_parameter": 0.82, "slope_cm-1_per_GPa": 1.5, "kinetic_energy_and_motion": "V 63%, O 37%"}, {"frequency_cm-1": 342, "symmetry": "B2u", "allowed_in": "infrared", "gruneisen_parameter": 0.47, "slope_cm-1_per_GPa": 0.9, "kinetic_energy_and_motion": "V 62%, O 37%"}, {"frequency_cm-1": 343, "symmetry": "B3u", "allowed_in": "infrared", "gruneisen_parameter": 0.65, "slope_cm-1_per_GPa": 1.2, "kinetic_energy_and_motion": "O 72%, V 28%"}, {"frequency_cm-1": 351, "symmetry": "Au", "allowed_in": "neither Raman nor infrared", "gruneisen_parameter": 1.55, "slope_cm-1_per_GPa": 2.9, "kinetic_energy_and_motion": "O 88%; stretches V–O"}, {"frequency_cm-1": 353, "symmetry": "Ag", "allowed_in": "Raman", "gruneisen_parameter": 0.99, "slope_cm-1_per_GPa": 1.9, "kinetic_energy_and_motion": "V 86%"}, {"frequency_cm-1": 353, "symmetry": "B2u", "allowed_in": "infrared", "gruneisen_parameter": 0.63, "slope_cm-1_per_GPa": 1.2, "kinetic_energy_and_motion": "O 54%, V 46%"}, {"frequency_cm-1": 367, "symmetry": "B2u", "allowed_in": "infrared", "gruneisen_parameter": 0.69, "slope_cm-1_per_GPa": 1.4, "kinetic_energy_and_motion": "V 57%, O 43%"}, {"frequency_cm-1": 367, "symmetry": "B1u", "allowed_in": "infrared", "gruneisen_parameter": 1.26, "slope_cm-1_per_GPa": 2.5, "kinetic_energy_and_motion": "V 61%, O 39%; stretches V–O"}, {"frequency_cm-1": 370, "symmetry": "B2g", "allowed_in": "Raman", "gruneisen_parameter": 1.18, "slope_cm-1_per_GPa": 2.3, "kinetic_energy_and_motion": "O 100%"}, {"frequency_cm-1": 374, "symmetry": "B1g", "allowed_in": "Raman", "gruneisen_parameter": 0.63, "slope_cm-1_per_GPa": 1.2, "kinetic_energy_and_motion": "O 65%, V 35%"}, {"frequency_cm-1": 376, "symmetry": "Au", "allowed_in": "neither Raman nor infrared", "gruneisen_parameter": 1.54, "slope_cm-1_per_GPa": 3.1, "kinetic_energy_and_motion": "V 75%, O 25%"}, {"frequency_cm-1": 386, "symmetry": "B3u", "allowed_in": "infrared", "gruneisen_parameter": 1.37, "slope_cm-1_per_GPa": 2.8, "kinetic_energy_and_motion": "O 77%, V 23%; stretches V–O"}, {"frequency_cm-1": 387, "symmetry": "B3g", "allowed_in": "Raman", "gruneisen_parameter": 1.2, "slope_cm-1_per_GPa": 2.5, "kinetic_energy_and_motion": "O 99%"}, {"frequency_cm-1": 393, "symmetry": "B1u", "allowed_in": "infrared", "gruneisen_parameter": 1.27, "slope_cm-1_per_GPa": 2.7, "kinetic_energy_and_motion": "O 75%, V 25%"}, {"frequency_cm-1": 396, "symmetry": "Au", "allowed_in": "neither Raman nor infrared", "gruneisen_parameter": 1.42, "slope_cm-1_per_GPa": 3.0, "kinetic_energy_and_motion": "O 93%; stretches V–O"}, {"frequency_cm-1": 396, "symmetry": "B2g", "allowed_in": "Raman", "gruneisen_parameter": 0.79, "slope_cm-1_per_GPa": 1.7, "kinetic_energy_and_motion": "O 100%; stretches V–O"}, {"frequency_cm-1": 398, "symmetry": "B1u", "allowed_in": "infrared", "gruneisen_parameter": 1.46, "slope_cm-1_per_GPa": 3.1, "kinetic_energy_and_motion": "O 68%, V 32%; stretches V–O"}, {"frequency_cm-1": 398, "symmetry": "Ag", "allowed_in": "Raman", "gruneisen_parameter": 1.2, "slope_cm-1_per_GPa": 2.6, "kinetic_energy_and_motion": "O 59%, V 41%"}, {"frequency_cm-1": 400, "symmetry": "B3u", "allowed_in": "infrared", "gruneisen_parameter": 1.49, "slope_cm-1_per_GPa": 3.2, "kinetic_energy_and_motion": "O 50%, V 49%; stretches V–O"}, {"frequency_cm-1": 402, "symmetry": "B2u", "allowed_in": "infrared", "gruneisen_parameter": 1.47, "slope_cm-1_per_GPa": 3.1, "kinetic_energy_and_motion": "O 54%, V 46%; stretches V–O"}, {"frequency_cm-1": 404, "symmetry": "B1g", "allowed_in": "Raman", "gruneisen_parameter": 0.6, "slope_cm-1_per_GPa": 1.3, "kinetic_energy_and_motion": "O 95%"}, {"frequency_cm-1": 419, "symmetry": "B3g", "allowed_in": "Raman", "gruneisen_parameter": 0.96, "slope_cm-1_per_GPa": 2.1, "kinetic_energy_and_motion": "O 99%"}, {"frequency_cm-1": 420, "symmetry": "Au", "allowed_in": "neither Raman nor infrared", "gruneisen_parameter": 1.72, "slope_cm-1_per_GPa": 3.9, "kinetic_energy_and_motion": "O 92%; stretches V–O"}, {"frequency_cm-1": 428, "symmetry": "B3u", "allowed_in": "infrared", "gruneisen_parameter": 1.69, "slope_cm-1_per_GPa": 3.9, "kinetic_energy_and_motion": "O 85%, V 15%; stretches V–O"}, {"frequency_cm-1": 429, "symmetry": "B2u", "allowed_in": "infrared", "gruneisen_parameter": 1.41, "slope_cm-1_per_GPa": 3.2, "kinetic_energy_and_motion": "O 67%, V 33%"}, {"frequency_cm-1": 430, "symmetry": "Ag", "allowed_in": "Raman", "gruneisen_parameter": 1.01, "slope_cm-1_per_GPa": 2.3, "kinetic_energy_and_motion": "O 97%"}, {"frequency_cm-1": 432, "symmetry": "B1u", "allowed_in": "infrared", "gruneisen_parameter": 1.08, "slope_cm-1_per_GPa": 2.5, "kinetic_energy_and_motion": "O 81%, V 19%"}, {"frequency_cm-1": 444, "symmetry": "B3g", "allowed_in": "Raman", "gruneisen_parameter": 1.05, "slope_cm-1_per_GPa": 2.5, "kinetic_energy_and_motion": "O 100%"}, {"frequency_cm-1": 452, "symmetry": "B1u", "allowed_in": "infrared", "gruneisen_parameter": 0.86, "slope_cm-1_per_GPa": 2.1, "kinetic_energy_and_motion": "V 50%, O 49%"}, {"frequency_cm-1": 461, "symmetry": "Ag", "allowed_in": "Raman", "gruneisen_parameter": 1.08, "slope_cm-1_per_GPa": 2.7, "kinetic_energy_and_motion": "O 95%"}, {"frequency_cm-1": 462, "symmetry": "B2u", "allowed_in": "infrared", "gruneisen_parameter": 0.72, "slope_cm-1_per_GPa": 1.8, "kinetic_energy_and_motion": "V 55%, O 45%"}, {"frequency_cm-1": 467, "symmetry": "B3g", "allowed_in": "Raman", "gruneisen_parameter": 1.35, "slope_cm-1_per_GPa": 3.4, "kinetic_energy_and_motion": "O 99%; stretches V–O"}, {"frequency_cm-1": 471, "symmetry": "B3g", "allowed_in": "Raman", "gruneisen_parameter": 1.22, "slope_cm-1_per_GPa": 3.1, "kinetic_energy_and_motion": "O 99%; stretches V–O"}, {"frequency_cm-1": 473, "symmetry": "Ag", "allowed_in": "Raman", "gruneisen_parameter": 1.32, "slope_cm-1_per_GPa": 3.3, "kinetic_energy_and_motion": "O 99%; stretches V–O"}, {"frequency_cm-1": 477, "symmetry": "B1g", "allowed_in": "Raman", "gruneisen_parameter": 1.29, "slope_cm-1_per_GPa": 3.3, "kinetic_energy_and_motion": "O 95%; stretches V–O"}, {"frequency_cm-1": 479, "symmetry": "B2g", "allowed_in": "Raman", "gruneisen_parameter": 1.27, "slope_cm-1_per_GPa": 3.3, "kinetic_energy_and_motion": "O 98%; stretches V–O"}, {"frequency_cm-1": 481, "symmetry": "Au", "allowed_in": "neither Raman nor infrared", "gruneisen_parameter": 1.0, "slope_cm-1_per_GPa": 2.6, "kinetic_energy_and_motion": "O 98%"}, {"frequency_cm-1": 481, "symmetry": "B1u", "allowed_in": "infrared", "gruneisen_parameter": 0.88, "slope_cm-1_per_GPa": 2.3, "kinetic_energy_and_motion": "O 98%"}, {"frequency_cm-1": 483, "symmetry": "Ag", "allowed_in": "Raman", "gruneisen_parameter": 1.07, "slope_cm-1_per_GPa": 2.8, "kinetic_energy_and_motion": "O 98%"}, {"frequency_cm-1": 484, "symmetry": "B3u", "allowed_in": "infrared", "gruneisen_parameter": 0.94, "slope_cm-1_per_GPa": 2.4, "kinetic_energy_and_motion": "O 91%"}, {"frequency_cm-1": 490, "symmetry": "B2u", "allowed_in": "infrared", "gruneisen_parameter": 0.8, "slope_cm-1_per_GPa": 2.1, "kinetic_energy_and_motion": "O 90%"}, {"frequency_cm-1": 498, "symmetry": "B3g", "allowed_in": "Raman", "gruneisen_parameter": 0.79, "slope_cm-1_per_GPa": 2.1, "kinetic_energy_and_motion": "O 79%, V 21%; stretches V–O"}, {"frequency_cm-1": 532, "symmetry": "B3u", "allowed_in": "infrared", "gruneisen_parameter": 1.68, "slope_cm-1_per_GPa": 4.8, "kinetic_energy_and_motion": "O 77%, V 23%; stretches V–O"}, {"frequency_cm-1": 533, "symmetry": "Au", "allowed_in": "neither Raman nor infrared", "gruneisen_parameter": 1.73, "slope_cm-1_per_GPa": 4.9, "kinetic_energy_and_motion": "O 78%, V 22%; stretches V–O"}, {"frequency_cm-1": 535, "symmetry": "B1g", "allowed_in": "Raman", "gruneisen_parameter": 0.37, "slope_cm-1_per_GPa": 1.1, "kinetic_energy_and_motion": "O 100%; stretches V–O"}, {"frequency_cm-1": 540, "symmetry": "B1u", "allowed_in": "infrared", "gruneisen_parameter": 1.22, "slope_cm-1_per_GPa": 3.5, "kinetic_energy_and_motion": "O 85%; stretches V–O"}, {"frequency_cm-1": 542, "symmetry": "B2g", "allowed_in": "Raman", "gruneisen_parameter": 0.57, "slope_cm-1_per_GPa": 1.6, "kinetic_energy_and_motion": "O 99%; stretches V–O"}, {"frequency_cm-1": 546, "symmetry": "B2u", "allowed_in": "infrared", "gruneisen_parameter": 1.33, "slope_cm-1_per_GPa": 3.9, "kinetic_energy_and_motion": "O 85%, V 15%; stretches V–O"}, {"frequency_cm-1": 562, "symmetry": "B1u", "allowed_in": "infrared", "gruneisen_parameter": 1.73, "slope_cm-1_per_GPa": 5.2, "kinetic_energy_and_motion": "O 74%, V 26%; stretches V–O"}, {"frequency_cm-1": 569, "symmetry": "Ag", "allowed_in": "Raman", "gruneisen_parameter": 1.02, "slope_cm-1_per_GPa": 3.1, "kinetic_energy_and_motion": "O 99%; stretches V–O"}, {"frequency_cm-1": 572, "symmetry": "B3g", "allowed_in": "Raman", "gruneisen_parameter": 1.04, "slope_cm-1_per_GPa": 3.2, "kinetic_energy_and_motion": "O 100%; stretches V–O"}, {"frequency_cm-1": 573, "symmetry": "B2u", "allowed_in": "infrared", "gruneisen_parameter": 1.66, "slope_cm-1_per_GPa": 5.1, "kinetic_energy_and_motion": "O 75%, V 25%; stretches V–O"}, {"frequency_cm-1": 591, "symmetry": "B1u", "allowed_in": "infrared", "gruneisen_parameter": 0.9, "slope_cm-1_per_GPa": 2.9, "kinetic_energy_and_motion": "O 74%, V 26%; stretches V–O"}, {"frequency_cm-1": 604, "symmetry": "B2u", "allowed_in": "infrared", "gruneisen_parameter": 0.5, "slope_cm-1_per_GPa": 1.6, "kinetic_energy_and_motion": "O 70%, V 30%; stretches V–O"}, {"frequency_cm-1": 609, "symmetry": "Ag", "allowed_in": "Raman", "gruneisen_parameter": 1.17, "slope_cm-1_per_GPa": 3.8, "kinetic_energy_and_motion": "O 98%; stretches V–O"}, {"frequency_cm-1": 610, "symmetry": "B3g", "allowed_in": "Raman", "gruneisen_parameter": 1.18, "slope_cm-1_per_GPa": 3.8, "kinetic_energy_and_motion": "O 99%; stretches V–O"}, {"frequency_cm-1": 612, "symmetry": "B1g", "allowed_in": "Raman", "gruneisen_parameter": 1.72, "slope_cm-1_per_GPa": 5.6, "kinetic_energy_and_motion": "O 74%, V 26%; stretches V–O"}, {"frequency_cm-1": 612, "symmetry": "B3u", "allowed_in": "infrared", "gruneisen_parameter": 1.73, "slope_cm-1_per_GPa": 5.7, "kinetic_energy_and_motion": "O 74%, V 26%; stretches V–O"}, {"frequency_cm-1": 667, "symmetry": "B2u", "allowed_in": "infrared", "gruneisen_parameter": 1.6, "slope_cm-1_per_GPa": 5.7, "kinetic_energy_and_motion": "O 78%, V 22%; stretches V–O"}, {"frequency_cm-1": 667, "symmetry": "Ag", "allowed_in": "Raman", "gruneisen_parameter": 1.6, "slope_cm-1_per_GPa": 5.7, "kinetic_energy_and_motion": "O 79%, V 21%; stretches V–O"}, {"frequency_cm-1": 716, "symmetry": "Ag", "allowed_in": "Raman", "gruneisen_parameter": 0.94, "slope_cm-1_per_GPa": 3.6, "kinetic_energy_and_motion": "O 98%; stretches V–O"}, {"frequency_cm-1": 719, "symmetry": "B2u", "allowed_in": "infrared", "gruneisen_parameter": 0.96, "slope_cm-1_per_GPa": 3.7, "kinetic_energy_and_motion": "O 98%; stretches V–O"}], "bulk_modulus_GPa": 187, "percent_change_of_axes_for_1_percent_of_volume": {"a": 0.28, "b": 0.29, "c": 0.44}}, "structure": {"cell": {"a": 5.801, "b": 10.159, "c": 13.315}, "sites": [["Ba", "4c", 0, 0.1692, 0.25], ["V", "4a", 0, 0, 0], ["V", "4c", 0, 0.834, 0.25], ["V", "8d", 0.25, 0.25, 0], ["V", "8f", 0, 0.4965, 0.6469], ["O", "4c", 0, 0.6529, 0.25], ["O", "8f", 0, 0.1716, 0.5847], ["O", "8f", 0, 0.3262, 0.0765], ["O", "8g", 0.2212, 0.4279, 0.25], ["O", "16h", 0.2429, 0.0885, 0.0783]], "relaxed_in": "r²SCAN+U (U = 1 eV on V)", "starting_structure": "a calculated one from the Materials Project"}, "ground_state": {"method": "r²SCAN+U", "program": "dft", "energy_above_hull_meV_per_atom": 10, "magnetic_order": "ferromagnetic"}, "notes_on_the_results": {"notes": ["A separate calculation of its harmonic spectrum, by frozen waves, found no imaginary mode at its own wavevectors.", "The remaining notes are on the crystal's structure and ground state.", "The crystal's relaxation began in space group P6_3/mmc with 36 atoms in the primitive cell, and didn't keep that symmetry."]}, "run_times": {"this_property": ["r²SCAN+U relaxation in a fixed cell, 6 runs (36 atoms, 147 k-points, spin-polarised): from 55 s (1 step) to 2.9 min (7 steps) on 16 vCPUs (AMD EPYC), summing to 12 min.", "r²SCAN+U finite-difference Γ-point phonons with their ground state, 3 runs (36 atoms, 147 k-points, spin-polarised): 2.3 to 2.6 h each on 16 vCPUs (AMD EPYC), summing to 7.5 h.", "Together these used 124 vCPU-hours."]}}